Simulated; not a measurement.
{"formula": "Sr5Ta4O15", "space_group": "P-3m1", "property": "effective masses", "method": {"name": "r²SCAN without spin–orbit coupling or phonons, as the bare bands' conductivity masses, averaged over each edge's carriers at 300 K", "program": "The DFT code and BoltzTraP2 26.3.1", "known_error": "In our tests against HSE06 with spin–orbit coupling, r²SCAN's mean masses were 8% off for the electrons of 12 semiconductors and 13% off for the holes of nine, which were mostly too light."}, "notes": ["A carrier's mass is the harmonic mean over directions.", "The distance to the next band is the least at one k-point, among the states within 0.1 eV of the edge.", "Spin–orbit coupling on its heavy atoms can change the masses markedly.", "The remaining notes are on the crystal's structure and ground state.", "In a wide-gap oxide of Ti, V, Nb, Ta, Mo or W, the gap in r²SCAN is typically 0 to 15% below the measured edge of absorption, by our tests.", "With spin–orbit coupling a gap in r²SCAN is usually too narrow, so it needn't be nearer the real one than the gap without."], "caution": "The crystal's structure or ground state is in some doubt; see the notes after the results.", "structure": {"cell": {"a": 5.661, "c": 11.536}, "sites": [["Sr", "1a", 0, 0, 0], ["Sr", "2d", "1/3", "2/3", 0.2219], ["Sr", "2d", "1/3", "2/3", 0.5599], ["Ta", "2c", 0, 0, 0.318], ["Ta", "2d", "1/3", "2/3", 0.8952], ["O", "3e", 0.5, 0, 0], ["O", "6i", 0.1651, 0.8349, 0.8073], ["O", "6i", 0.1687, 0.8313, 0.3909]], "relaxed_in": "r²SCAN", "starting_structure": "a calculated one from the Materials Project"}, "values": {"electron_mass_mₑ": 1.2, "electron_masses_by_direction_mₑ": {"in the ab plane": 0.85, "along c": 8.6}, "electron_density_of_states_mass_mₑ": 1.3, "effective_density_of_conduction_states_at_300_K_per_cm3": 3.9e+19, "conduction_bottom_at": "Γ", "distance_to_the_next_conduction_band_eV": 0.03, "hole_mass_mₑ": 2.3, "hole_masses_by_direction_mₑ": {"in the ab plane": 1.6, "along c": 15}, "hole_density_of_states_mass_mₑ": 2.2, "effective_density_of_valence_states_at_300_K_per_cm3": 7.9e+19, "valence_top_at": "A", "distance_to_the_next_valence_band_eV": 0.12}, "ground_state": {"method": "r²SCAN", "program": "dft", "energy_above_hull_meV_per_atom": 14, "magnetic_order": "none"}, "notes_on_the_results": {"notes": ["The remaining notes are on the crystal's structure and ground state.", "The crystal lies 14 meV per atom above another structure of this formula, one from the Materials Project in space group P-3c1."]}, "run_times": {"this_property": ["r²SCAN single point with band energies, 6 runs (24 atoms, 36 k-points): from 12 s (bands at 31 k-points) to 69 s (bands at 320 k-points) on 16 vCPUs (AMD EPYC), summing to 4.0 min.", "BoltzTraP2, band interpolation and Boltzmann transport (24 atoms, 8 bands, 460 irreducible k-points): 18 s on 4 vCPUs (AMD EPYC).", "Together these used 65 vCPU-minutes."]}}